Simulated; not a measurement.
{"formula": "Tl9GdSe6", "space_group": "I4/m", "property": "Mössbauer parameters", "of": {"nucleus": "155Gd"}, "method": {"name": "r²SCAN+rVV10", "program": "dft", "known_error": "In our tests its isomer shifts missed 17 measured ones by 0.02 mm/s on average, of a range of 0.7."}, "notes": ["The parameters are for atoms at rest. Velocities are for the γ ray of 86.5 keV. The coupling is eQVzz, for the ground level's tabulated quadrupole moment Q of +1270 mb (Stone, IAEA, INDC(NDS)-0833, 2021).", "The isomer shift is against a source in SmPd₃, from the density at the nucleus by a straight line that is fitted to the measured shifts of 17 sites. Thirteen of those sites are in closely related silicides, and none is in an oxide. In our tests on three metals, Vzz was 0.4 to 1.6 times the measured one.", "Spin–orbit coupling is left out, which can move the gradients at and beside Tl and Gd. In our tests it moved some heavy elements' by next to nothing, and Bi's in Bi₂Se₃ by over half.", "The gradients are those of the magnetic state, whose order, uneven filling of the orbitals or slight distortion can give a site a gradient or an asymmetry that the structure's symmetry forbids.", "The remaining notes are on the crystal's structure and ground state.", "Without spin–orbit coupling, a narrow gap in r²SCAN+rVV10 of a compound of Sb, Te, Hg or Tl can be too wide as well as too narrow.", "With spin–orbit coupling a gap in r²SCAN+rVV10 is usually too narrow, so it needn't be nearer the real one than the gap without.", "r²SCAN+rVV10 can choose the wrong magnetic order, or give one to a crystal that really has none."], "caution": "The crystal's structure or ground state is in some doubt; see the notes after the results.", "values": {"sites": {"Gd": {"isomer_shift_mm_per_s": 0.51, "quadrupole_coupling_mm_per_s": -3.04, "Vzz_1e21_V_per_m2": -6.91, "asymmetry": 0, "Vzz_axis": "along c (towards a neighbouring Se)"}}}, "structure": {"cell": {"a": 8.461, "c": 12.811}, "sites": [["Tl", "2a", 0, 0, 0], ["Tl", "16i", 0.1469, 0.3476, 0.3436], ["Gd", "2b", 0, 0, 0.5], ["Se", "4e", 0, 0, 0.2741], ["Se", "8h", 0.1823, 0.3548, 0]], "relaxed_in": "r²SCAN+rVV10", "starting_structure": "a calculated one, made by putting other elements into a structure from the Materials Project or the Crystallography Open Database and relaxing it with the learned potential PET-OMat"}, "ground_state": {"method": "r²SCAN+rVV10", "program": "dft", "energy_above_hull_meV_per_atom": 11, "magnetic_order": "ferromagnetic", "kind_of_order_is_decided_in_this_method": false}, "notes_on_the_results": {"notes": ["No hyperfine field is given, since in our tests at Eu and Gd its contact part was 3 to 8 times the whole measured field.", "The remaining notes are on the crystal's structure and ground state.", "The magnetic order is undecided, since the lowest states are too close to rank with confidence. The spins lie 8.5 Å or more apart and hardly couple, so they would be paramagnetic at all but the lowest temperatures."]}, "run_times": {"this_property": ["r²SCAN+rVV10 single point with electric field gradients (16 atoms, 128 k-points, spin-polarised): 92 s on 16 vCPUs (Intel Xeon)."]}}